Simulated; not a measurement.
{"formula": "Ag2BeGeSe4", "space_group": "I-4", "property": "refractive index and optical absorption", "method": {"name": "r²SCAN by independent particles, moved to HSE06's gap, without excitons, local fields, phonons or spin–orbit coupling", "program": "dft", "known_error": "In our tests on 54 crystals with direct gaps over 1.2 eV, it missed the refractive index measured below the gap by 3% on average, while Abbe numbers were about a quarter too high, and absorption near the edge was often only half the measured."}, "notes": ["The onsets share the error of HSE06's gap. In our tests on 80 compounds of Cu or Ag, HSE06 missed the measured gap by 0.35 eV on average, and was usually too narrow.", "The remaining notes are on the crystal's structure and ground state.", "r²SCAN puts Cu's and Ag's filled d levels too high, so such a compound's gap is typically 0.6 to 1.1 eV too narrow, and can close."], "caution": "Some of these results are doubtful; see the notes after them.", "values": {"refractive_index_at_long_wavelengths": 2.74, "electronic_permittivity": 7.52, "refractive_index_at_589_nm": 3.21, "refractive_index_at_589_nm_by_polarisation": {"across c": 3.24, "along c": 3.14}, "birefringence_at_long_wavelengths": 0.042, "birefringence_at_589_nm": 0.1, "abbe_number": null, "onset_of_direct_absorption_at_1_per_μm_eV": 1.83, "onset_above_band_gap_eV": 0.14, "onset_of_direct_absorption_at_10_per_μm_eV": 2.53, "direct_absorption_at_589_nm_per_μm": 3.2, "efficiency_of_an_ideal_solar_cell_0.5_μm_thick_by_direct_absorption_percent": 24.5}, "structure": {"cell": {"a": 5.936, "c": 10.445}, "sites": [["Ag", "2a", 0, 0, 0], ["Ag", "2c", 0, 0.5, 0.25], ["Be", "2b", 0, 0, 0.5], ["Ge", "2d", 0, 0.5, 0.75], ["Se", "8g", 0.2023, 0.2414, 0.6182]], "relaxed_in": "r²SCAN", "starting_structure": "a calculated one from the Alexandria database"}, "ground_state": {"method": "r²SCAN", "program": "dft", "energy_above_hull_meV_per_atom": 8, "magnetic_order": "none"}, "notes_on_the_results": {"notes": ["Every transition is moved up by 0.57 eV, which makes the least direct gap 1.69 eV, as in HSE06. That is also its band gap.", "The transition across r²SCAN's least direct gap, at Γ, is allowed: its Kane energy 2|p|²/m is 2.4 eV, as a mean over polarisations (0.00 across c and 7.2 along c).", "Some polarisation reaches 1 per μm at 1.71 eV, and at 1.99 eV all of them do, a spread of 0.28 eV. By axis, it is first reached at 1.99 eV across c and 1.71 eV along c.", "Up to 9 eV, the mean ε₂, smoothed, has peaks of 8.5 at 2.8 eV, 9.0 at 5.7 eV, 7.8 at 7.2 eV and 7.8 at 7.9 eV.", "Light of 589 nm lies above the direct gap, so the index there is the real part of a complex one, which we haven't tested and which can change fast with the wavelength. The mean index rises by 0.7944 from 656 to 486 nm, for an Abbe number of 2.8, which doesn't count, since the crystal absorbs at or near those wavelengths.", "Sunlight (AM1.5G) offers 22.7 mA/cm² above the band gap of 1.69 eV, of which a film 500 nm thick on a mirror, with no reflection at its front, absorbs 19.2. With only the radiative loss of a perfect absorber with that gap, a film's efficiency would be 24.5%.", "Spin–orbit coupling, which is left out, narrows the band gap by 0.05 eV, and may move the onsets by as much."]}, "run_times": {"this_property": ["HSE06 single point with band energies (8 atoms, 75 k-points, bands at 3 k-points): 49 s on 16 vCPUs (AMD EPYC).", "r²SCAN single point with independent-particle optics, 2 runs (8 atoms, 5×5×5 k-mesh): 23 s (1 k-point for the optics, 13 empty bands) and 5.2 min (35 empty bands) on 4 vCPUs (Intel Xeon).", "Together these used 35 vCPU-minutes."]}}